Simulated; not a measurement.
{"formula": "Ba2GaTiS5", "space_group": "Cmc2_1", "property": "altermagnetism and spin splitting", "method": {"name": "r²SCAN+rVV10", "program": "dft", "known_error": "Its classing of a given order agreed with a second analysis for all 137 antiferromagnets in our tests, and r²SCAN overstated the largest splitting by 40% in the one metal that we set against photoemission (Yang et al., arXiv:2405.12575)."}, "notes": ["These values belong to the calculated collinear order, which may well not be the real one, and another order would have others.", "The splittings leave out spin–orbit coupling, and are between each band and the same band of the other spin at its k-point. A mean splitting is over a mesh of 251 k-points that is skewed to keep off the planes where symmetry allows no splitting. Bands are paired in order of energy, which understates a splitting where they cross.", "The remaining notes are on the crystal's structure and ground state.", "Without a U, the gap in r²SCAN+rVV10 of a compound with moments on an open d shell can be several times too narrow.", "r²SCAN+rVV10 can choose the wrong magnetic order, or give one to a crystal that really has none."], "caution": "Some of these results are doubtful; see the notes after them.", "values": {"is_altermagnet": true, "largest_spin_moment_within_a_sphere_μB": 0.78, "wave_type": "d", "mean_splitting_in_the_top_1_eV_of_filled_states_eV": 0.001, "mean_splitting_in_the_bottom_1_eV_of_empty_states_eV": 0.006, "largest_splitting_in_those_filled_states_eV": 0.005, "is_clearly_below_other_sorts_of_order": false, "best_other_order_less_best_altermagnet_meV_per_magnetic_atom": 0.0}, "structure": {"cell": {"a": 3.944, "b": 17.7, "c": 12.508}, "sites": [["Ba", "4a", 0, 0.1211, 0], ["Ba", "4a", 0, 0.1352, 0.3802], ["Ga", "4a", 0, 0.4374, 0.2514], ["Ti", "4a", 0, 0.2118, 0.6675], ["S", "4a", 0, 0.0555, 0.6495], ["S", "4a", 0, 0.294, 0.0446], ["S", "4a", 0, 0.3122, 0.3061], ["S", "4a", 0, 0.343, 0.6859], ["S", "4a", 0, 0.5005, 0.4048]], "relaxed_in": "r²SCAN+rVV10", "starting_structure": "a calculated one from the Alexandria database"}, "ground_state": {"method": "r²SCAN+rVV10", "program": "dft", "energy_above_hull_meV_per_atom": 46, "magnetic_order": "antiferromagnetic"}, "notes_on_the_results": {"notes": ["In the calculated order, spins are parallel out to 3.94 Å, and opposed in all of the Ti–Ti pairs at 6.70 Å and in none at 7.89 Å. The real crystal's pattern can be another.", "It is an altermagnet, of d-wave type. No translation or inversion takes one spin's atoms to the other's, but a twofold screw rotation does. So the two spins' bands are split, with a sign that changes across two surfaces through Γ. Of the orders that were searched, the best that isn't an altermagnet lies within 1 meV per Ti of it, which is too close to rank. That compares the best order of each sort on the structure and k-points of the search's rougher runs, and so leaves out what each gains by relaxing. The two oppose about the same shares of the near pairs of spins, so a list of orders by those shares may show them as one. An order that alternates from cell to cell is no altermagnet. For each of the 5 distinct ways to double the cell, the one that is most like this order was also run, with no atom moved from this order's own relaxed structure. The lowest of those, which alternates across the (010) planes, lies within 1 meV per Ti of it, which is too close to rank. The energy that is given for the best other order counts the lowest of the doubled cells too."]}, "run_times": {"this_property": ["r²SCAN+rVV10 single point with band energies (18 atoms, 120 k-points, bands at 125 k-points, spin-polarised): 85 s on 16 vCPUs (AMD EPYC).", "r²SCAN+rVV10 single point, 6 runs (spin-polarised): from 23 s (18 atoms, 80 k-points) to 47 s (36 atoms, 40 k-points) on 16 vCPUs (AMD EPYC), summing to 3.5 min.", "Together these used 79 vCPU-minutes."]}}